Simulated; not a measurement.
{"formula": "Rb3Ag2RhCl9", "space_group": "P-3m1", "property": "Bader charges", "method": {"name": "r²SCAN+rVV10, with Bader's analysis of the density", "program": "our DFT code", "known_error": "In our tests on over 100 crystals, our DFT code's and VASP's mean charges of an element differed by 0.01 e in the median, and by about 0.3 e at most, in perchlorates, where our DFT code's match a calculation with all the electrons."}, "notes": ["A Bader charge is not an oxidation state: in a salt it's usually smaller, and in an alloy it also counts how the atoms share the space.", "Our own script averages the atoms' charges, and gives any maximum of the density on a bond between two like atoms of a non-metal or metalloid to those atoms.", "Electrons between the atoms, as in an electride, count as an atom's unless the density has a maximum there.", "The remaining notes are on the crystal's structure and ground state.", "Without a U, r²SCAN+rVV10 can turn an insulating oxide or halide with moments into a metal.", "r²SCAN+rVV10 can give a metal moments that are too large, or that the real one lacks, and can choose the wrong order."], "structure": {"cell": {"a": 7.085, "c": 8.687}, "sites": [["Rb", "1a", 0, 0, 0], ["Rb", "2d", "1/3", "2/3", 0.3297], ["Ag", "2d", "1/3", "2/3", 0.8298], ["Rh", "1b", 0, 0, 0.5], ["Cl", "3e", 0.5, 0, 0], ["Cl", "6i", 0.1576, 0.8424, 0.6565]], "relaxed_in": "r²SCAN+rVV10", "starting_structure": "a calculated one from the Alexandria database"}, "values": {"mean_charges_e": {"Rb": 0.88, "Ag": 0.78, "Rh": 0.98, "Cl": -0.58}, "mean_basin_volumes_Å3": {"Rb": 27.4, "Ag": 16.2, "Rh": 13.5, "Cl": 27.7}}, "ground_state": {"method": "r²SCAN+rVV10", "program": "our DFT code", "energy_above_hull_meV_per_atom": 19, "magnetic_order": "antiferromagnetic"}, "notes_on_the_results": {"notes": ["The remaining notes are on the crystal's structure and ground state.", "The ground state's Fermi level lies about 0.2 eV below a gap of about 1.1 eV, with 2 holes between them for every 30 atoms."]}, "run_times": {"this_property": ["Our DFT code, r²SCAN+rVV10 single point with Bader charges (30 atoms, 144 k-points, spin-polarised): 1.8 min on 16 vCPUs (Intel Xeon)."]}}